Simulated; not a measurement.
{"formula": "Bi3FeMo2O12", "space_group": "C2/c", "property": "formation and cohesive energy", "units": {"formation energy": "eV per atom", "cohesive energy": "eV per atom"}, "notes": ["These energies are for 0 K, without zero-point motion, and without spin–orbit coupling unless their method names it.", "The starting structure is a calculated one from the Materials Project, with 36 atoms in the primitive cell.", "The ground states with a U are in r²SCAN+U (U = 2.5 eV on Fe and 2.7 eV on Mo) and PBE+U (U = 3.5 eV on Fe and 4.38 eV on Mo).", "Each ground state has the lowest of a few collinear magnetic orders, which needn't be the real crystal's.", "A method without structure_from relaxed the crystal itself. Its time sums all of its runs on this crystal, with any search of magnetic orders. A method with structure_from starts from that ground state, whose runs its time leaves out, and so does one with relaxed_again_from, which then relaxes the crystal by its own method. Runs on elements and free atoms, which many crystals share, are mostly left out too. Machines differ, so like runs' times can differ severalfold. K-points are counted before symmetry."], "caution": "Some of these results are doubtful; see the notes after them.", "calculated": {"the local density approximation": [{"method": "LDA", "program": "dft", "notes": ["Its PAW files were made for PBE, and in tests two programs' LDA formation energies typically differed by 0.01 eV per atom, and by 0.02 in oxides."], "values": {"formation energy": -1.856}, "magnetic_order": "antiferromagnetic", "vCPU_hours": 3.7, "longest_run": "LDA single point with band energies (72 atoms, 48 k-points, bands at 38 k-points, spin-polarised): 2.2 min on 16 vCPUs (AMD EPYC)"}], "GGAs": [{"method": "BLYP", "program": "dft", "values": {"formation energy": -1.713}, "magnetic_order": "antiferromagnetic", "vCPU_hours": 3.6, "longest_run": "BLYP single point with band energies (72 atoms, 48 k-points, bands at 37 k-points, spin-polarised): 4.2 min on 16 vCPUs (Intel Xeon)"}, {"method": "PBE", "program": "dft", "values": {"formation energy": -1.618}, "magnetic_order": "antiferromagnetic", "vCPU_hours": 3.4, "longest_run": "PBE relaxation (72 atoms, 48 k-points, spin-polarised, 5 steps): 2.9 min on 16 vCPUs (AMD EPYC)"}, {"method": "PBEsol", "program": "dft", "values": {"formation energy": -1.649}, "magnetic_order": "antiferromagnetic", "vCPU_hours": 2.7, "longest_run": "PBEsol single point with band energies (72 atoms, 48 k-points, bands at 44 k-points, spin-polarised): 2.5 min on 16 vCPUs (AMD EPYC)", "notes_on_the_results": {"notes": ["Its formation energy is from rhombohedral Bi (space group R-3m), hcp Fe (space group P6_3/mmc, antiferromagnetic in PBEsol, unlike the real metal; PBEsol puts this form 37 meV per atom lower than bcc Fe), bcc Mo (space group Im-3m) and O₂ molecules."]}}, {"method": "revPBE", "program": "dft", "values": {"formation energy": -1.496}, "magnetic_order": "antiferromagnetic", "vCPU_hours": 4.0, "longest_run": "revPBE relaxation (72 atoms, 48 k-points, spin-polarised, 5 steps): 2.8 min on 16 vCPUs (AMD EPYC)"}, {"method": "RPBE", "program": "dft", "values": {"formation energy": -1.499}, "magnetic_order": "antiferromagnetic", "vCPU_hours": 6.6, "longest_run": "RPBE relaxation (72 atoms, 48 k-points, spin-polarised, 5 steps): 11 min on 16 vCPUs (Intel Xeon)"}], "GGAs with dispersion forces": [{"method": "PBE+D3", "program": "dft", "caution": "Some of these results are doubtful; see the notes after them.", "values": {"formation energy": -1.673}, "magnetic_order": "antiferromagnetic", "vCPU_hours": 2.7, "longest_run": "PBE+D3 single point with band energies (72 atoms, 48 k-points, bands at 36 k-points, spin-polarised): 2.6 min on 16 vCPUs (AMD EPYC)"}, {"method": "revPBE+D3", "program": "dft", "caution": "Some of these results are doubtful; see the notes after them.", "values": {"formation energy": -1.606}, "magnetic_order": "antiferromagnetic", "vCPU_hours": 4.1, "longest_run": "revPBE+D3 single point with band energies (72 atoms, 48 k-points, bands at 45 k-points, spin-polarised): 8.1 min on 16 vCPUs (Intel Xeon)"}], "meta-GGAs": [{"method": "r²SCAN", "program": "dft", "values": {"formation energy": -1.781, "cohesive energy": 4.94}, "magnetic_order": "antiferromagnetic", "vCPU_hours": 4.1, "H100_GPU_hours": 0.0056, "longest_run": "r²SCAN single point with band energies (72 atoms, 48 k-points, bands at 45 k-points, spin-polarised): 7.8 min on 16 vCPUs (Intel Xeon)"}, {"method": "r²SCAN+D3", "program": "dft", "caution": "Some of these results are doubtful; see the notes after them.", "values": {"formation energy": -1.811}, "magnetic_order": "antiferromagnetic", "vCPU_hours": 3.7, "longest_run": "r²SCAN+D3 single point with band energies (72 atoms, 48 k-points, bands at 45 k-points, spin-polarised): 3.1 min on 16 vCPUs (AMD EPYC)"}, {"method": "r²SCAN+D4", "program": "dft", "values": {"formation energy": -1.827}, "magnetic_order": "antiferromagnetic", "vCPU_hours": 3.5, "longest_run": "r²SCAN+D4 single point with band energies (72 atoms, 48 k-points, bands at 45 k-points, spin-polarised): 2.5 min on 16 vCPUs (AMD EPYC)"}, {"method": "r²SCAN+rVV10", "program": "dft", "values": {"formation energy": -1.827, "cohesive energy": 5.09}, "magnetic_order": "antiferromagnetic", "vCPU_hours": 4.1, "longest_run": "r²SCAN+rVV10 single point with band energies (72 atoms, 48 k-points, bands at 45 k-points, spin-polarised): 4.9 min on 16 vCPUs (AMD EPYC)"}, {"method": "r²SCAN+rVV10, corrected for spin–orbit coupling", "program": "dft", "structure_from": "r²SCAN+rVV10", "spin_orbit_shift_from": {"formation energy": "r²SCAN+rVV10+SOC"}, "values": {"formation energy": -1.743}, "vCPU_hours": 6.8, "longest_run": "r²SCAN+rVV10+SOC single point with band energies (72 atoms, 8 k-points, bands at 13 k-points): 25 min on 16 vCPUs (AMD EPYC)"}, {"method": "r²SCAN, corrected for spin–orbit coupling", "program": "dft", "structure_from": "r²SCAN", "spin_orbit_shift_from": {"formation energy": "r²SCAN+SOC"}, "values": {"formation energy": -1.697}, "vCPU_hours": 12, "longest_run": "r²SCAN+SOC single point with band energies (72 atoms, 8 k-points, bands at 13 k-points): 45 min on 16 vCPUs (Intel Xeon)"}], "functionals with a Hubbard U": [{"method": "PBE+U", "program": "dft", "is_fitted_to_such_measurements": true, "notes": ["The reference energies of O₂, F₂, Cl₂ and each metal with a U, and most values of U, were fitted to measured formation enthalpies, which may have included this crystal's."], "values": {"formation energy": -1.798}, "magnetic_order": "antiferromagnetic", "vCPU_hours": 4.2, "longest_run": "PBE+U single point with band energies (72 atoms, 48 k-points, bands at 36 k-points, spin-polarised): 2.8 min on 16 vCPUs (AMD EPYC)"}, {"method": "r²SCAN+U", "program": "dft", "is_fitted_to_such_measurements": true, "notes": ["The reference energies of O₂, F₂, Cl₂ and each metal with a U, and most values of U, were fitted to measured formation enthalpies, which may have included this crystal's."], "values": {"formation energy": -1.743}, "magnetic_order": "antiferromagnetic", "vCPU_hours": 3.9, "H100_GPU_hours": 0.0018, "longest_run": "r²SCAN+U single point with band energies (72 atoms, 48 k-points, bands at 37 k-points, spin-polarised): 3.1 min on 16 vCPUs (AMD EPYC)"}, {"method": "r²SCAN+U, corrected for spin–orbit coupling", "program": "dft", "structure_from": "r²SCAN+U", "spin_orbit_shift_from": {"formation energy": "r²SCAN+U+SOC"}, "is_fitted_to_such_measurements": true, "notes": ["The reference energies of O₂, F₂, Cl₂ and each metal with a U, and most values of U, were fitted to measured formation enthalpies, which may have included this crystal's."], "values": {"formation energy": -1.658}, "vCPU_hours": 12, "longest_run": "r²SCAN+U+SOC single point with band energies (72 atoms, 8 k-points, bands at 16 k-points): 23 min on 32 vCPUs (Intel Xeon)"}], "hybrid functionals": [{"method": "B3LYP", "program": "dft", "values": {"formation energy": -1.763}, "magnetic_order": "antiferromagnetic, undecided", "vCPU_hours": 15, "H100_GPU_hours": 0.0033, "longest_run": "B3LYP single point (72 atoms, 2 k-points, spin-polarised): 10 min on 32 vCPUs (Intel Xeon)"}, {"method": "HSE06", "program": "dft", "values": {"formation energy": -1.63}, "magnetic_order": "antiferromagnetic, undecided", "vCPU_hours": 15, "H100_GPU_hours": 0.0033, "longest_run": "HSE06 single point (72 atoms, 2 k-points, spin-polarised): 8.8 min on 32 vCPUs (AMD EPYC)"}, {"method": "HSE06+D3", "program": "dft", "caution": "Some of these results are doubtful; see the notes after them.", "values": {"formation energy": -1.668}, "magnetic_order": "antiferromagnetic, undecided", "vCPU_hours": 14, "longest_run": "HSE06+D3 single point (72 atoms, 2 k-points, spin-polarised): 8.5 min on 32 vCPUs (Intel Xeon)"}, {"method": "HSEsol", "program": "dft", "values": {"formation energy": -1.673}, "magnetic_order": "antiferromagnetic, undecided", "vCPU_hours": 129, "H100_GPU_hours": 0.0033, "longest_run": "HSEsol relaxation (72 atoms, 2 k-points, spin-polarised, 8 steps): 1.7 h on 32 vCPUs (Intel Xeon)"}, {"method": "PBE0", "program": "dft", "values": {"formation energy": -1.645}, "magnetic_order": "antiferromagnetic, undecided", "vCPU_hours": 16, "H100_GPU_hours": 0.0033, "longest_run": "PBE0 single point (72 atoms, 2 k-points, spin-polarised): 6.3 min on 32 vCPUs (AMD EPYC)"}, {"method": "r²SCAN0", "program": "dft", "values": {"formation energy": -1.748}, "magnetic_order": "antiferromagnetic, undecided", "vCPU_hours": 16, "H100_GPU_hours": 0.0033, "longest_run": "r²SCAN0 single point (72 atoms, 2 k-points, spin-polarised): 7.8 min on 32 vCPUs (AMD EPYC)"}, {"method": "r²SCANh", "program": "dft", "values": {"formation energy": -1.767}, "magnetic_order": "antiferromagnetic, undecided", "vCPU_hours": 12, "H100_GPU_hours": 0.0033, "longest_run": "r²SCANh single point (36 atoms, 12 k-points, spin-polarised): 6.4 min on 16 vCPUs (AMD EPYC)"}, {"method": "HSE06, corrected for spin–orbit coupling", "program": "dft", "structure_from": "HSE06", "spin_orbit_shift_from": {"formation energy": "r²SCAN+SOC"}, "values": {"formation energy": -1.546}, "vCPU_hours": 6.1, "longest_run": "r²SCAN+SOC single point with band energies (72 atoms, 8 k-points, bands at 15 k-points): 23 min on 16 vCPUs (AMD EPYC)"}]}, "notes_on_the_results": {"notes_on_several_methods": [{"methods": ["PBE+D3", "revPBE+D3", "r²SCAN+D3", "HSE06+D3"], "note": "D3's coefficients change steeply with this crystal's size, which may have given it a false cell, energy, modulus or magnetic order."}]}}